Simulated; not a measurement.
{"formula": "K3Br2Cl", "space_group": "P-3m1", "property": "effective masses", "method": {"name": "r²SCAN+rVV10 without spin–orbit coupling or phonons, as the bare bands' conductivity masses, averaged over each edge's carriers at 300 K", "program": "The DFT code and BoltzTraP2 26.3.1", "known_error": "We have no test on bands as narrow as its holes', whose masses depend strongly on the functional, and whose real carriers often hop as small polarons, while in our tests the electrons' masses of 12 semiconductors were 8% off HSE06's."}, "notes": ["A carrier's mass is the harmonic mean over directions.", "The distance to the next band is the least at one k-point, among the states within 0.1 eV of the edge.", "Spin–orbit coupling splits a degenerate valence top, and can make the holes' density-of-states mass lighter.", "The remaining notes are on the crystal's structure and ground state.", "The gap of a halide in r²SCAN+rVV10 is typically 25 to 35% too narrow, by our tests."], "structure": {"cell": {"a": 4.551, "c": 11.153}, "sites": [["K", "1a", 0, 0, 0], ["K", "2d", "1/3", "2/3", 0.3444], ["Br", "2d", "1/3", "2/3", 0.8277], ["Cl", "1b", 0, 0, 0.5]], "relaxed_in": "r²SCAN+rVV10", "starting_structure": "a calculated one from the Open Quantum Materials Database"}, "values": {"electron_mass_mₑ": 0.41, "electron_masses_by_direction_mₑ": {"in the ab plane": 0.41, "along c": 0.4}, "electron_density_of_states_mass_mₑ": 0.4, "effective_density_of_conduction_states_at_300_K_per_cm3": 6.4e+18, "conduction_bottom_at": "Γ", "distance_to_the_next_conduction_band_eV": 1.34, "hole_mass_mₑ": 3.7, "hole_masses_by_direction_mₑ": {"in the ab plane": 2.6, "along c": 28}, "hole_density_of_states_mass_mₑ": 5.5, "effective_density_of_valence_states_at_300_K_per_cm3": 3.2e+20, "valence_top_at": "Γ", "distance_to_the_next_valence_band_eV": 0.0}, "ground_state": {"method": "r²SCAN+rVV10", "program": "dft", "energy_above_hull_meV_per_atom": 2, "magnetic_order": "none"}, "notes_on_the_results": {"notes": ["Two bands meet at the valence top, to within 5 meV."]}, "run_times": {"this_property": ["r²SCAN+rVV10 single point with band energies, 4 runs (6 atoms, 50 k-points): from 6 s (bands at 22 k-points) to 25 s (bands at 77 k-points) on 4 vCPUs (Intel Xeon), summing to 59 s.", "r²SCAN+rVV10 single point with band energies, 2 runs (6 atoms, 50 k-points, bands at 320 k-points): 6 to 7 s each on 16 vCPUs (AMD EPYC).", "BoltzTraP2, band interpolation and Boltzmann transport (6 atoms, 6 bands, 226 irreducible k-points): 13 s on 4 vCPUs (AMD EPYC).", "Together these used 8.3 vCPU-minutes."]}}